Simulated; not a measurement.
{"material": "amorphous Hf₄₈La₂₉Al₂₃ oxide", "family": "amorphous high-κ oxides", "design": {"base": "Hf", "second": "La", "second_percent": 29, "third": "Al", "third_percent": 23, "fourth": null, "fourth_percent": 0, "nitrogen": 0}, "nominal_atomic_percent": {"Al": 8.39, "Hf": 17.52, "La": 10.58, "O": 63.5}, "method": "One cell of this glass, which learned potentials quenched from the melt and DFT then relaxed. One cell's values scatter about the glass's. Springs kept the hot anions from pairing. So fast a quench leaves more disorder than a real glass has, and the composition may really crystallise or unmix. VASP then calculated the cells in r²SCAN+rVV10 at one k-point, without spin. A learned potential proposes how the ions follow a strain or a field, and directions in which it slides are pinned. That can leave one cell's modulus a fifth too high. The moduli are Voigt's averages, an upper bound. Neighbours are counted within 1.32 times the cation's usual distance to its three nearest anions, and their means are over the cations. The mean bond length averages each kind of bond's median. The formation energy is from the elements' crystals and molecules, with no correction. The electrons' responses are plain r²SCAN's. The spectrum is of independent electrons on a finer mesh, with the empty bands raised by HSE06's shift. Tauc's line is fitted where α is 30,000 to 200,000 per cm, and no gap is given where it ends well below the cells' lowest transitions. The index is at 633 nm, from ε∞ in a finite field, with that spectrum's dispersion.", "check_against_measurements": {"summary": "Against measurements on dense films and bulk glasses of oxides and oxynitrides, this method's mean error, and its root-mean-square error in a change, were: density 1% low and 5% (45 cases); Young's modulus 18% low and 21% (29 cases); index 1% high and 3% (34 cases); dielectric constant κ 3% low and 37% (76 cases); Tauc gap 13% low and 23% (31 cases, and 1 with no value). Over amorphous materials of all sorts, they were 1% high and 2% for 50 bond lengths, and 1% high and 13% for 53 coordination numbers. No formation energy or thermal conductivity was compared.", "properties": {"density": {"bar": "met", "least_change_taken_as_resolved": "12%"}, "Young's modulus": {"bar": "missed, with an error in a change of 21% (23% among films), against a bar of 11% and 64% for predicting no change", "least_change_taken_as_resolved": "26%"}, "refractive index": {"bar": "missed, with an error in a change of 4.1% among films, against a bar of 3.5% and 19% for predicting no change", "least_change_taken_as_resolved": "7%"}, "dielectric constant κ": {"bar": "missed, with an error in a change of 37% (45% among films), against a bar of 15% and 90% for predicting no change", "least_change_taken_as_resolved": "57%"}, "Tauc gap": {"bar": "missed, with an error in a change of 23%, against a bar of 9% and 39% for predicting no change", "least_change_taken_as_resolved": "26%"}, "mean bond length": {"bar": "missed, with an error in a change of 2.7% among films, against a bar of 2% and 22% for predicting no change", "least_change_taken_as_resolved": "4%"}, "mean coordination number": {"bar": "missed, with an error in a change of 13% (15% among films), against a bar of 10% and 69% for predicting no change", "least_change_taken_as_resolved": "17%"}}}, "atoms_in_the_cell": {"Al": 8, "Hf": 17, "La": 10, "O": 61}, "density_g_per_cm3": 6.991, "youngs_modulus_gpa": 113.641, "mean_coordination": 5.971, "mean_bond_length_angstrom": 2.173, "formation_energy_ev_per_atom": -3.641, "bulk_modulus_gpa": 104.62, "shear_modulus_gpa": 43.08, "failures": [], "structure_from_the_learned_potential": {"cubic_cell_side_angstrom": 11.019, "positions_angstrom": {"Al": [[5.227, 2.769, 4.7], [8.601, 7.127, 3.924], [2.372, 3.348, 4.371], [8.8, 0.644, 1.322], [3.531, 5.693, 4.517], [7.502, 9.001, 1.943], [10.807, 8.689, 5.237], [0.524, 8.936, 9.386]], "Hf": [[2.43, 9.007, 4.121], [8.266, 4.428, 9.046], [3.44, 3.707, 7.449], [8.446, 7.978, 9.636], [5.266, 3.171, 10.278], [5.484, 7.978, 4.791], [6.691, 9.54, 7.415], [8.335, 3.64, 3.448], [8.281, 5.781, 1.091], [1.186, 11.018, 6.51], [4.923, 5.292, 2.085], [5.597, 6.455, 9.646], [6.176, 10.613, 10.471], [8.18, 6.094, 6.543], [4.402, 0.025, 5.683], [6.85, 2.121, 7.217], [0.947, 2.251, 1.36]], "La": [[3.122, 7.946, 0.449], [8.638, 0.639, 4.675], [0.032, 9.19, 1.47], [10.949, 3.62, 6.53], [0.644, 5.654, 2.534], [2.843, 0.327, 9.599], [4.19, 0.27, 2.026], [2.697, 7.124, 7.313], [9.684, 0.794, 8.954], [0.48, 5.332, 9.833]], "O": [[3.921, 7.373, 9.241], [5.279, 6.168, 4.015], [0.924, 7.034, 0.757], [4.815, 9.132, 6.552], [9.741, 5.527, 7.596], [7.029, 2.716, 9.131], [10.028, 8.986, 10.279], [1.33, 8.816, 6.105], [6.893, 7.703, 6.217], [7.395, 6.437, 8.526], [4.245, 9.971, 10.717], [9.895, 3.303, 9.206], [4.93, 2.345, 6.438], [6.953, 4.873, 2.331], [6.26, 0.245, 8.45], [3.38, 7.453, 4.974], [6.221, 10.053, 1.461], [6.457, 8.691, 9.411], [6.957, 2.802, 4.796], [6.556, 11.012, 5.897], [5.172, 6.618, 0.599], [7.769, 7.836, 0.585], [3.728, 2.524, 9.113], [3.929, 5.275, 6.284], [9.738, 2.879, 4.639], [1.562, 9.546, 10.638], [2.439, 10.878, 4.805], [9.52, 4.415, 1.909], [5.348, 1.313, 0.031], [8.868, 10.114, 2.266], [1.045, 4.07, 0.685], [0.564, 8.249, 3.681], [2.441, 1.246, 0.716], [2.297, 2.767, 6.002], [6.941, 4.833, 10.632], [1.424, 2.522, 3.212], [4.56, 9.61, 4.01], [3.095, 0.161, 7.244], [8.626, 1.373, 6.968], [10.497, 10.429, 5.314], [0.292, 1.572, 7.316], [0.576, 10.326, 8.336], [1.779, 4.704, 7.969], [8.104, 0.261, 10.774], [7.548, 4.166, 7.1], [10.5, 0.932, 0.898], [4.483, 3.769, 0.953], [4.843, 4.78, 8.905], [8.586, 9.204, 7.998], [1.765, 5.012, 4.585], [7.201, 8.173, 3.5], [2.465, 9.484, 2.194], [4.694, 1.26, 4.047], [8.324, 5.492, 4.6], [3.129, 6.118, 2.567], [9.423, 7.005, 2.406], [0.93, 7.388, 8.777], [8.24, 1.797, 2.514], [9.239, 6.026, 10.287], [9.459, 7.613, 5.391], [4.064, 3.878, 3.935]]}}, "structure_relaxed_by_dft": {"cubic_cell_side_angstrom": 11.008, "positions_angstrom": {"Al": [[5.223, 2.77, 4.694], [8.595, 7.111, 3.926], [2.362, 3.342, 4.376], [8.781, 0.639, 1.319], [3.538, 5.683, 4.514], [7.486, 8.985, 1.941], [10.79, 8.692, 5.236], [0.511, 8.943, 9.369]], "Hf": [[2.431, 9.0, 4.124], [8.26, 4.411, 9.03], [3.456, 3.702, 7.449], [8.438, 7.963, 9.622], [5.279, 3.158, 10.271], [5.48, 7.97, 4.779], [6.676, 9.519, 7.406], [8.329, 3.636, 3.444], [8.285, 5.77, 1.09], [1.187, 0.02, 6.499], [4.919, 5.278, 2.092], [5.602, 6.427, 9.646], [6.159, 10.59, 10.449], [8.159, 6.081, 6.543], [4.395, 0.036, 5.674], [6.838, 2.1, 7.206], [0.919, 2.271, 1.353]], "La": [[3.13, 7.951, 0.435], [8.619, 0.647, 4.667], [0.031, 9.174, 1.465], [10.927, 3.615, 6.539], [0.661, 5.656, 2.536], [2.826, 0.343, 9.587], [4.173, 0.269, 2.017], [2.693, 7.105, 7.299], [9.678, 0.817, 8.971], [0.476, 5.34, 9.816]], "O": [[3.92, 7.33, 9.225], [5.289, 6.155, 4.009], [0.923, 7.033, 0.75], [4.81, 9.131, 6.54], [9.72, 5.517, 7.608], [7.039, 2.695, 9.126], [10.008, 8.989, 10.264], [1.336, 8.825, 6.089], [6.873, 7.683, 6.216], [7.387, 6.415, 8.524], [4.23, 9.954, 10.685], [9.9, 3.3, 9.211], [4.918, 2.335, 6.426], [6.953, 4.882, 2.332], [6.246, 0.243, 8.44], [3.384, 7.44, 4.963], [6.192, 10.019, 1.452], [6.453, 8.679, 9.389], [6.953, 2.791, 4.787], [6.559, 0.011, 5.901], [5.159, 6.6, 0.606], [7.754, 7.817, 0.584], [3.738, 2.516, 9.106], [3.947, 5.273, 6.282], [9.732, 2.868, 4.628], [1.554, 9.54, 10.623], [2.437, 10.883, 4.793], [9.519, 4.404, 1.912], [5.333, 1.299, 0.028], [8.849, 10.106, 2.268], [1.06, 4.087, 0.677], [0.557, 8.24, 3.68], [2.415, 1.268, 0.71], [2.295, 2.752, 6.004], [6.934, 4.817, 10.622], [1.412, 2.545, 3.198], [4.55, 9.603, 4.005], [3.091, 0.162, 7.236], [8.634, 1.39, 6.966], [10.498, 10.439, 5.291], [0.312, 1.588, 7.349], [0.571, 10.327, 8.321], [1.794, 4.706, 7.964], [8.082, 0.238, 10.767], [7.527, 4.157, 7.091], [10.469, 0.948, 0.869], [4.498, 3.745, 0.965], [4.87, 4.748, 8.874], [8.577, 9.165, 7.969], [1.761, 5.013, 4.603], [7.193, 8.157, 3.5], [2.459, 9.473, 2.193], [4.688, 1.268, 4.034], [8.338, 5.473, 4.6], [3.127, 6.112, 2.583], [9.416, 6.997, 2.406], [0.922, 7.398, 8.755], [8.212, 1.798, 2.5], [9.228, 6.018, 10.272], [9.447, 7.609, 5.395], [4.054, 3.88, 3.937]]}}, "run_times": ["melt and quench on the learned potential PET-MAD-S 1.6 (with VASP's single points, to correct its pressure), 6 runs (96 to 104 atoms): 4,519 to 7,268 s each on 4 vCPUs (AMD EPYC, Intel Xeon).", "r²SCAN+rVV10 relaxation in VASP, 6 runs (96 to 104 atoms): 409 to 1,961 s each on 16 vCPUs (AMD EPYC, Intel Xeon).", "r²SCAN response to a field in VASP, 4 runs (96 to 104 atoms): 1,260 to 3,441 s each on 16 vCPUs (AMD EPYC).", "r²SCAN+rVV10 force constants in VASP, 4 runs (96 to 104 atoms): 1,060 to 1,599 s each on 16 vCPUs (AMD EPYC).", "r²SCAN+rVV10 elastic constants in VASP, 6 runs (96 to 104 atoms): 1,046 to 2,458 s each on 16 vCPUs (AMD EPYC, Intel Xeon).", "HSE06 levels in VASP, 4 runs (96 to 104 atoms): 301 to 521 s each on 16 vCPUs (AMD EPYC, Intel Xeon).", "r²SCAN optical spectrum in VASP, 4 runs (96 to 104 atoms): 544 to 1,305 s each on 16 vCPUs (AMD EPYC, Intel Xeon)."]}